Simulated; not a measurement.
{"formula": "BaBiO3", "space_group": "C2/m", "property": "vacancy", "of": {"defect": "O vacancy", "site": ["O", "4i", 0.2606, 0, 0.1886], "charge": 0}, "method": {"name": "r²SCAN supercell, relaxed in a fixed cell", "program": "dft", "known_error": "In 25 pure metals the vacancy's energy was 0.3 eV from the measured one on average and up to 1.1 eV off, and O's in twelve oxides 0.8 eV and up to 1.9; no alloy or metallic compound was checked, and of magnetic compounds only two oxides, whose O vacancies were 0.3 and 0.9 eV too high."}, "notes": ["It is in a supercell of 60 atoms that repeats every 10.6 Å.", "In the compound the chemical potential of O is at most its element's, and wherever it is lower, the vacancy costs less by as much.", "Only the neutral defect was calculated, though in a crystal with a gap a charged one may cost less.", "An element's sites are numbered in the order in which the structure lists them.", "The values leave out spin–orbit coupling."], "caution": "The crystal's structure or ground state is in some doubt; see the notes after the results.", "structure": {"cell": {"a": 10.641, "b": 6.15, "c": 6.207, "beta": 125.33}, "sites": [["Ba", "4i", 0.2489, 0, 0.7425], ["Bi", "2a", 0, 0, 0], ["Bi", "2d", 0, 0.5, 0.5], ["O", "4i", 0.2606, 0, 0.1886], ["O", "8j", 0.0396, 0.2577, 0.3011]], "relaxed_in": "r²SCAN", "starting_structure": "a measured one from the Crystallography Open Database"}, "values": {"formation_energy_with_its_atom_put_in_its_element_eV": 1.76, "the_same_with_no_atom_moved_eV": 2.73, "element_as": "O₂ molecules", "change_of_net_moment_muB": 0.0}, "ground_state": {"method": "r²SCAN", "program": "dft", "energy_above_hull_meV_per_atom": 0, "magnetic_order": "none"}, "notes_on_the_results": {"notes": ["Of the sites that DFT relaxed, the cheapest is O1.", "Relaxing moves the nearest atoms: 2 Bi by between 0.11 Å inwards and 0.01 Å outwards.", "The crystal's gap in r²SCAN is 0.29 eV, and the vacancy leaves no level deep in it, and no free electrons or holes. Its filled levels lie in the valence band or near it, so any electrons that it frees have gone there.", "A learned potential (PET-OMat) gave DFT its first guesses, and found no other low minimum by pushing the atoms around this vacancy. From the undistorted crystal, DFT reached the same energy. Also relaxed: O2, 0.06 eV higher (its largest move is O's 0.29 Å).", "The remaining notes are on the crystal's structure and ground state.", "In r²SCAN, a gap as narrow as this crystal's is often half the real one, or less."]}, "run_times": {"this_property": ["The learned potential PET-OMat, relaxations of a supercell with a vacancy (59 atoms, 2 defect positions): 40 s on 16 vCPUs (AMD EPYC).", "r²SCAN relaxation in a fixed cell, 4 runs (12 k-points): from 86 s (60 atoms, 5 steps) to 9.2 min (59 atoms, 11 steps) on 16 vCPUs, summing to 23 min.", "r²SCAN single point, 10 runs (59 atoms): from 43 s (12 k-points) to 2.4 min (12 k-points, spin-polarised) on 16 vCPUs, summing to 13 min.", "r²SCAN single point, 2 runs (10 atoms): 3 s (72 k-points) and 7 s (6×6×6 k-mesh) on 4 vCPUs (AMD EPYC).", "Together these used 9.9 vCPU-hours.", "Its runs, timed or not, include those on the perfect crystal, but not any shared ones behind its element's energy."]}}